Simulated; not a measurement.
{"material": "amorphous SiO₂/largely crystalline HfO₂ with an oxide layer of 75% Lu and 25% Ga", "family": "dipole layers between amorphous silica and largely crystalline hafnia", "design": {"dopant": "Ga", "codopant": "Lu", "share": 75}, "added_cations_1e14_per_cm2": {"Ga": 1.81, "Lu": 5.44}, "method": "Learned potentials made this structure. NEP89 quenched the two films, and PET-MAD relaxed them, and then, with every mass set to 25 u, melted the middle of the stack at 5000 K, held it at 3200 K for 4.5 ps, cooled it to 1400 K in 9 ps and then to 100 K, and relaxed it. r²SCAN at 500 eV (PAW, Γ point, dipole correction) then relaxed it for up to 12 steps, towards 0.12 eV/Å. Atoms tagged 0 stayed where the potentials put them, and those tagged 2 moved as one body. The undoped stacks' and crystalline oxides' values were calculated beforehand in the DFT code, with the same PAW files. A threshold shift is the vacuum step of a blank, which is the same stack with a layer of HfO₂, less this stack's.", "check_against_measurements": "This method missed its check: for six elements, differences between mean shifts were 0.32 V off, where 0.25 was allowed and predicting no change gives 0.44. That supports a large change's direction, and not its size. The other quantities are unchecked. No measured shift was compared for Ga. No measured shift was compared for Lu.", "limits": "There is no silicon channel, gate metal or fixed charge, and the layer was put at the interface by hand. The potentials have no explicit long-range electrostatics. PET-MAD's energies favour large dipoles more than r²SCAN's do, so it probably exaggerates differences between layers. The slab's free faces can set its gap. The melt's height is fixed by an assumed volume for each oxide, which the added thickness mostly repeats.", "note": "This is one small glass. Its step scatters from glass to glass by 0.6 to 1.2 V, depending on the layer, so only the mean of many is a prediction. A state's shares are as the DFT code divides it among the atoms, and another division would give other shares.", "zero_of_the_shifts": "The blank only adds HfO₂ to HfO₂, which should shift nothing, yet its vacuum step lies 0.26 ± 0.05 V from that of the stack with no layer, for an unknown cause. So the zero of these shifts is unsure by about that much, and those from the blank were mostly more negative than the measured ones. This layer's mean shift is negative from the blank and positive from the stack with no layer, so the calculation doesn't show which way it moves a threshold.", "threshold_shift_of_all_cells_V": {"mean": -0.138, "standard_error": 0.07, "cells": 128, "mean_from_the_stack_with_no_layer": 0.127}, "r2SCAN": {"vacuum_step_hafnia_less_silica_eV": -3.836, "slab_gap_eV": 1.975, "highest_filled_state_shares": {"O": 0.92, "Si": 0.04, "Hf": 0.0, "Lu": 0.05, "Ga": 0.0}, "lowest_empty_state_shares": {"O": 0.41, "Si": 0.0, "Hf": 0.55, "Lu": 0.03, "Ga": 0.01}, "threshold_shift_V": 2.606, "largest_force_left_eV_per_angstrom": 0.388, "dopants": {"Ga": {"effective_coordination_number": 3.76, "oxygen_bond_angstrom": 1.859, "share_of_its_oxygens_on_Si": 0.62, "share_of_its_oxygens_on_Hf": 0.38}, "Lu": {"effective_coordination_number": 4.79, "oxygen_bond_angstrom": 2.179, "share_of_its_oxygens_on_Si": 0.59, "share_of_its_oxygens_on_Hf": 0.52}}, "Si_O_Si_bridges": 38, "oxygens_on_one_Si": 20, "O_O_bonds": 0}, "structure_from_the_learned_potentials": {"cell_angstrom": [10.5, 10.5, 29.0], "elements": "O Si O O Si Si O O O O O Si O Si O Si O O Si O O O O Si Si O Si O Si O Si O O O Si Si O O Si O O O Si O Si O Si Si Si O O O Si Si O O O Si O O O O O O O Si O O O O O O O O O Hf Hf O O O O O O O O Hf O O O O O O O Hf O O O O O O Hf Hf O O O O Hf O Hf Hf O O O Hf Hf O O O O Hf O O O Hf O Hf O O O Hf Hf Hf O Hf O Hf O Hf Hf Hf Hf O O Hf O O Lu O Ga O O O Lu O O O Ga Lu O O Lu Lu O Lu", "tags": "10000011001001100010110110111100101010111001000100110000111000100000101021221112222212211222121221111221111112211112122111212222222222111122111111111111111111111111", "positions_angstrom": [[8.308, 9.419, 9.715], [5.124, 1.172, 6.313], [5.323, 3.706, 8.651], [8.865, 1.651, 6.016], [7.66, 2.62, 6.535], [10.136, 1.412, 6.986], [4.794, 2.536, 15.137], [3.631, 0.328, 10.67], [8.237, 4.099, 6.282], [4.528, 6.225, 8.657], [10.284, 7.036, 12.954], [8.641, 9.618, 8.143], [7.549, 8.554, 5.291], [3.121, 1.016, 12.065], [9.972, 9.595, 11.89], [0.167, 6.698, 8.677], [8.772, 8.165, 7.441], [3.753, 8.69, 9.118], [2.864, 9.97, 9.504], [9.89, 0.076, 7.864], [1.959, 4.935, 12.203], [3.946, 0.497, 13.417], [0.75, 8.021, 7.881], [9.366, 6.537, 11.654], [0.503, 0.006, 11.081], [2.434, 0.303, 8.177], [7.276, 8.666, 10.743], [10.233, 6.741, 10.263], [2.366, 3.822, 11.143], [3.378, 4.437, 10.066], [5.025, 7.752, 8.702], [9.002, 6.321, 5.472], [6.251, 2.069, 10.417], [10.246, 2.674, 8.015], [8.586, 0.839, 14.385], [6.013, 2.256, 8.848], [8.994, 3.411, 10.332], [3.163, 4.462, 7.254], [10.236, 2.672, 9.697], [6.162, 4.325, 13.343], [6.548, 9.48, 11.92], [3.552, 1.296, 5.933], [1.809, 5.321, 6.951], [1.533, 0.641, 12.216], [9.44, 5.14, 6.501], [1.423, 5.681, 8.504], [2.34, 0.419, 6.567], [10.438, 6.385, 16.28], [8.935, 7.883, 5.832], [7.305, 10.165, 7.418], [1.448, 9.541, 10.167], [7.42, 10.354, 15.012], [4.047, 4.688, 8.646], [1.264, 8.144, 6.332], [5.156, 1.198, 7.951], [0.493, 4.634, 6.231], [6.17, 7.939, 9.803], [5.379, 4.032, 14.771], [9.906, 10.282, 14.438], [9.471, 5.82, 7.978], [0.996, 1.225, 6.161], [10.416, 8.448, 5.428], [1.358, 5.979, 15.613], [2.024, 6.709, 6.085], [6.22, 2.295, 5.823], [6.49, 9.203, 6.37], [7.465, 2.416, 8.139], [5.609, 8.139, 7.226], [8.672, 5.203, 12.341], [2.268, 9.375, 6.044], [1.148, 3.236, 10.26], [5.518, 10.246, 5.636], [4.428, 5.052, 23.659], [6.998, 7.738, 14.906], [6.913, 10.3, 21.891], [8.388, 3.301, 23.278], [9.471, 6.9, 19.508], [0.362, 5.14, 20.084], [8.151, 5.404, 19.782], [1.663, 3.298, 21.892], [4.43, 8.55, 23.655], [6.91, 3.302, 21.896], [9.635, 3.309, 21.691], [4.431, 1.55, 23.656], [2.745, 5.437, 19.012], [5.798, 5.052, 22.186], [4.388, 10.303, 21.698], [8.394, 1.203, 19.757], [3.186, 9.021, 19.31], [1.663, 6.797, 21.894], [1.988, 1.546, 23.706], [9.683, 1.553, 23.644], [9.323, 5.229, 15.904], [0.549, 5.048, 22.177], [2.821, 7.515, 17.232], [7.242, 8.552, 23.707], [1.987, 5.045, 23.707], [8.488, 8.826, 19.75], [1.174, 1.309, 19.889], [6.532, 9.584, 17.683], [8.591, 3.349, 19.808], [0.552, 8.547, 22.175], [4.384, 6.803, 21.7], [4.627, 4.111, 17.502], [4.156, 5.13, 15.034], [8.147, 1.716, 13.163], [3.66, 0.929, 15.457], [9.914, 3.241, 18.4], [8.052, 8.654, 16.393], [0.553, 1.547, 22.174], [7.243, 1.55, 23.706], [9.734, 7.742, 15.734], [8.011, 7.175, 17.909], [3.338, 0.606, 19.695], [5.13, 3.378, 19.169], [1.988, 8.549, 23.706], [5.474, 1.277, 19.964], [6.912, 6.8, 21.896], [1.665, 10.298, 21.889], [4.414, 8.877, 17.49], [4.489, 9.575, 15.611], [0.546, 8.344, 19.986], [9.681, 5.053, 23.652], [6.996, 10.208, 19.538], [9.683, 8.549, 23.647], [8.389, 6.799, 23.279], [4.383, 3.306, 21.701], [9.635, 6.802, 21.69], [7.241, 5.05, 23.709], [3.133, 3.297, 23.285], [8.389, 10.299, 23.276], [5.8, 1.55, 22.184], [9.638, 10.301, 21.69], [3.135, 10.297, 23.282], [5.866, 8.542, 20.075], [3.202, 5.331, 16.834], [3.86, 0.431, 17.764], [6.43, 6.758, 19.236], [3.135, 6.797, 23.285], [5.801, 8.551, 22.184], [1.477, 3.674, 19.012], [5.608, 5.089, 20.063], [7.1, 3.192, 18.484], [2.096, 7.296, 19.065], [3.178, 2.625, 11.951], [1.947, 8.456, 13.747], [8.393, 3.486, 16.695], [9.166, 1.789, 15.653], [0.078, 0.491, 16.057], [9.675, 10.037, 17.335], [0.273, 6.664, 17.91], [5.21, 7.008, 17.777], [10.106, 10.346, 19.424], [10.249, 1.126, 10.235], [8.052, 7.474, 11.535], [3.227, 2.616, 19.374], [0.282, 8.922, 13.347], [7.732, 5.75, 14.229], [6.756, 4.354, 15.68], [1.859, 3.88, 17.153], [5.882, 9.437, 13.835], [7.496, 3.133, 11.719], [1.766, 0.968, 15.851], [1.805, 6.402, 13.589]]}, "structure_after_r2SCAN": {"cell_angstrom": [10.5, 10.5, 29.0], "elements": "O Si O O Si Si O O O O O Si O Si O Si O O Si O O O O Si Si O Si O Si O Si O O O Si Si O O Si O O O Si O Si O Si Si Si O O O Si Si O O O Si O O O O O O O Si O O O O O O O O O Hf Hf O O O O O O O O Hf O O O O O O O Hf O O O O O O Hf Hf O O O O Hf O Hf Hf O O O Hf Hf O O O O Hf O O O Hf O Hf O O O Hf Hf Hf O Hf O Hf O Hf Hf Hf Hf O O Hf O O Lu O Ga O O O Lu O O O Ga Lu O O Lu Lu O Lu", "tags": "10000011001001100010110110111100101010111001000100110000111000100000101021221112222212211222121221111221111112211112122111212222222222111122111111111111111111111111", "positions_angstrom": [[8.371, 9.379, 9.718], [5.124, 1.172, 6.313], [5.323, 3.706, 8.651], [8.865, 1.651, 6.016], [7.66, 2.62, 6.535], [10.136, 1.412, 6.986], [4.728, 3.033, 14.722], [3.617, 0.416, 10.597], [8.237, 4.099, 6.282], [4.528, 6.225, 8.657], [10.412, 7.112, 12.881], [8.641, 9.618, 8.143], [7.549, 8.554, 5.291], [3.091, 1.166, 11.937], [9.968, 9.66, 11.969], [0.167, 6.698, 8.677], [8.772, 8.165, 7.441], [3.753, 8.69, 9.118], [2.846, 9.975, 9.492], [9.89, 0.076, 7.864], [1.755, 5.026, 12.043], [4.018, 0.75, 13.249], [0.75, 8.021, 7.881], [9.48, 6.618, 11.632], [0.484, 0.049, 11.106], [2.434, 0.303, 8.177], [7.304, 8.653, 10.688], [10.235, 6.842, 10.23], [2.278, 3.894, 11.059], [3.361, 4.499, 10.058], [5.025, 7.752, 8.702], [9.002, 6.321, 5.472], [6.237, 2.084, 10.416], [10.246, 2.674, 8.015], [8.548, 1.417, 14.206], [6.013, 2.256, 8.848], [8.999, 3.514, 10.226], [3.163, 4.462, 7.254], [10.208, 2.663, 9.665], [5.956, 4.911, 12.918], [6.524, 9.561, 11.738], [3.552, 1.296, 5.933], [1.809, 5.321, 6.951], [1.532, 0.766, 12.164], [9.44, 5.14, 6.501], [1.423, 5.681, 8.504], [2.34, 0.419, 6.567], [10.45, 6.952, 15.857], [8.935, 7.883, 5.832], [7.305, 10.165, 7.418], [1.441, 9.567, 10.206], [7.355, 10.975, 14.838], [4.047, 4.688, 8.646], [1.264, 8.144, 6.332], [5.156, 1.198, 7.951], [0.493, 4.634, 6.231], [6.213, 7.857, 9.792], [5.251, 4.54, 14.353], [9.828, 10.854, 14.26], [9.471, 5.82, 7.978], [0.996, 1.225, 6.161], [10.416, 8.448, 5.428], [1.342, 6.362, 15.289], [2.024, 6.709, 6.085], [6.22, 2.295, 5.823], [6.49, 9.203, 6.37], [7.465, 2.416, 8.139], [5.609, 8.139, 7.226], [8.741, 5.298, 12.265], [2.268, 9.375, 6.044], [1.143, 3.203, 10.174], [5.518, 10.246, 5.636], [4.423, 5.821, 23.21], [7.077, 8.338, 14.596], [6.908, 11.069, 21.443], [8.383, 4.07, 22.83], [9.544, 7.591, 19.046], [0.537, 6.054, 19.649], [8.205, 6.12, 19.462], [1.658, 4.066, 21.444], [4.425, 9.318, 23.207], [6.905, 4.071, 21.447], [9.63, 4.078, 21.242], [4.426, 2.32, 23.207], [2.865, 5.807, 18.715], [5.793, 5.821, 21.737], [4.383, 11.072, 21.25], [8.33, 1.884, 19.254], [3.114, 9.584, 18.87], [1.658, 7.566, 21.446], [1.983, 2.314, 23.257], [9.678, 2.322, 23.196], [9.206, 5.936, 15.575], [0.544, 5.817, 21.729], [2.947, 7.818, 17.009], [7.237, 9.321, 23.258], [1.982, 5.814, 23.259], [8.402, 9.461, 19.428], [0.67, 2.325, 19.605], [6.649, 10.105, 17.264], [8.407, 4.006, 19.423], [0.547, 9.316, 21.727], [4.379, 7.572, 21.252], [4.521, 4.547, 17.024], [3.97, 5.605, 14.609], [7.998, 2.215, 12.993], [3.731, 1.375, 15.219], [9.753, 4.135, 18.073], [8.15, 9.305, 15.961], [0.548, 2.316, 21.726], [7.238, 2.319, 23.257], [9.956, 8.395, 15.235], [8.189, 7.849, 17.506], [3.657, 1.126, 19.241], [4.933, 4.157, 18.804], [1.983, 9.318, 23.258], [5.507, 2.002, 19.548], [6.907, 7.569, 21.448], [1.66, 11.067, 21.441], [4.46, 9.276, 17.171], [4.464, 9.936, 15.343], [0.556, 9.04, 19.556], [9.676, 5.822, 23.203], [7.011, 10.871, 19.027], [9.678, 9.318, 23.198], [8.384, 7.568, 22.831], [4.378, 4.075, 21.252], [9.63, 7.571, 21.242], [7.236, 5.819, 23.26], [3.128, 4.066, 22.836], [8.384, 11.068, 22.828], [5.795, 2.319, 21.736], [9.634, 11.07, 21.242], [3.13, 11.066, 22.834], [5.746, 9.316, 19.618], [3.028, 5.731, 16.487], [4.196, 0.956, 17.379], [6.605, 7.514, 18.899], [3.13, 7.566, 22.836], [5.796, 9.32, 21.735], [1.336, 4.191, 18.76], [5.638, 5.859, 19.645], [6.925, 3.957, 18.129], [2.101, 7.715, 18.814], [3.123, 2.772, 11.916], [2.035, 8.649, 13.549], [8.29, 4.186, 16.318], [9.153, 2.436, 15.413], [0.126, 1.144, 15.733], [9.698, 10.659, 17.012], [0.358, 7.29, 17.467], [5.473, 7.572, 17.391], [10.092, 11.05, 19.048], [10.173, 1.139, 10.259], [8.076, 7.533, 11.639], [3.12, 3.029, 19.039], [0.279, 8.968, 13.417], [7.549, 6.31, 13.748], [6.615, 4.913, 15.254], [1.727, 4.285, 16.907], [5.882, 10.004, 13.58], [7.385, 3.5, 11.474], [1.858, 1.477, 15.663], [2.106, 6.587, 13.305]]}, "run_times": ["melt and quench of 2 cells with the learned potential PET-MAD, 64 runs (164 atoms): 2,304 to 6,166 s each on 4 vCPUs (AMD EPYC, Intel Xeon).", "r²SCAN relaxation, 128 runs (164 atoms): 111 to 1,505 s each on 16 vCPUs (AMD EPYC, Intel Xeon).", "HSE06 single point, 4 runs (164 atoms): 470 to 1,416 s each on 16 vCPUs (AMD EPYC, Intel Xeon)."]}